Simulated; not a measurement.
{"material": "amorphous BYO₃ on GaN", "family": "amorphous insulators on GaN and silicon carbide", "design": {"channel": "GaN", "host": "Y", "guest": "B", "share": 0.5, "nitrogen": 0}, "what": "one periodic stack of amorphous BYO₃ and GaN(0001), with two interfaces", "formula": "Ga120Y24B24H18N120O81", "method": "Quenched from the melt with the learned potential PET-MAD, and partly relaxed in r²SCAN with the channel's inner planes held. The barriers use this stack's line-up, HSE06 edges for the channel, and dielectric-dependent PBE0 edges for the vibrating glass. The channel is two mirrored halves, whose backs are capped with hydrogen and face each other across a gap.", "check_against_measurements": {"summary": "Barriers for holes were compared with 18 photoemission values from three groups, mostly of simple oxides on GaN. A change of insulator within one group's values was 0.63 eV off, against 1.03 eV for predicting no change, but among the metal oxides alone it was hardly better than predicting no change. Barriers for electrons failed the same check (1.6 eV off, no better than no change), and oxynitrides, the interface's own dipole and the other properties are unchecked.", "properties": {"barrier for holes": {"bar": "missed, with an error in a change of 0.63 eV, where 0.5 was allowed and predicting no change gives 1.03", "least_change_taken_as_resolved": "0.65 eV"}}, "failed": {"barrier for electrons": "an error in a change of 1.63 eV, against a bar of 0.50 and 1.60 for predicting no change"}}, "known_limit": "Against 12 measured cases on GaN and SiC, ten of this method's conduction edges were within about 0.8 eV, as often high as low. MgO's was about 3 eV too low, and that of an oxide of Al and Ti 1.5 eV too high. So a change in the barrier for electrons between insulators was no better than predicting none.", "caveats": ["By our own rule, a cell is partly crystallised if its cations' strongest Bragg peak is over half a perfect crystal's. Glassy ones have 0.15 to 0.4 of it, and some lie between.", "The hybrid's gaps of these glasses can miss those of real films by about 2 eV either way. Silica's is 9.9 eV against a measured 8.9 (Afanas'ev and Stesmans, 2000), and MgO's barriers on GaN are 2.3 eV for holes and 0.1 for electrons, against a measured 1.2 and 2.8 (Supardan and colleagues, 2019)."], "quench_ps": 13.8, "partly_crystallised": false, "strongest_bragg_peak_of_the_cations": 0.192, "barriers_ev": {"electrons": 2.468, "holes": 1.574}, "r2scan_gap_at_one_k_point_ev": 2.016, "largest_force_left_ev_angstrom": 0.028, "structure_from_learned_potential": {"lattice_angstrom": [[9.567, 5.524, 0.0], [-9.567, 5.524, 0.0], [0.0, 0.0, 48.254]], "sites_fractional": [["Ga", 0.0029, 0.5037, 0.5803], ["Ga", 0.1703, 0.8364, 0.5845], ["Ga", 0.9974, 0.0011, 0.5821], ["Ga", 0.1695, 0.3388, 0.5808], ["Ga", 0.3378, 0.6667, 0.5802], ["Ga", 0.332, 0.1689, 0.5826], ["Ga", 0.5047, 0.5021, 0.5811], ["Ga", 0.6717, 0.841, 0.5812], ["Ga", 0.5024, 0.0043, 0.5823], ["Ga", 0.6691, 0.3394, 0.5792], ["Ga", 0.8361, 0.6698, 0.5798], ["Ga", 0.8384, 0.1657, 0.579], ["N", 0.1727, 0.6718, 0.5686], ["N", 0.3346, 0.0034, 0.5692], ["N", 0.1637, 0.168, 0.5687], ["N", 0.3392, 0.5002, 0.5674], ["N", 0.5023, 0.8374, 0.5686], ["N", 0.4998, 0.334, 0.5679], ["N", 0.6684, 0.6716, 0.568], ["N", 0.8352, 0.0003, 0.566], ["N", 0.6709, 0.1717, 0.5687], ["N", 0.8359, 0.5034, 0.5667], ["N", 0.004, 0.8363, 0.5692], ["N", 0.0017, 0.3364, 0.5676], ["Ga", 0.1678, 0.6684, 0.528], ["Ga", 0.3331, 0.0003, 0.5285], ["Ga", 0.1659, 0.1665, 0.5281], ["Ga", 0.3342, 0.4998, 0.5272], ["Ga", 0.5007, 0.8342, 0.5279], ["Ga", 0.4991, 0.333, 0.5275], ["Ga", 0.6667, 0.6675, 0.5276], ["Ga", 0.8338, 0.9994, 0.5267], ["Ga", 0.6668, 0.1669, 0.5276], ["Ga", 0.8339, 0.5005, 0.5269], ["Ga", 0.0013, 0.8342, 0.5282], ["Ga", 0.0004, 0.3339, 0.5273], ["N", 0.0, 0.5, 0.5144], ["N", 0.1667, 0.8333, 0.5144], ["N", 0.0, 0.0, 0.5144], ["N", 0.1667, 0.3333, 0.5144], ["N", 0.3333, 0.6667, 0.5144], ["N", 0.3333, 0.1667, 0.5144], ["N", 0.5, 0.5, 0.5144], ["N", 0.6667, 0.8333, 0.5144], ["N", 0.5, 0.0, 0.5144], ["N", 0.6667, 0.3333, 0.5144], ["N", 0.8333, 0.6667, 0.5144], ["N", 0.8333, 0.1667, 0.5144], ["Ga", 0.0, 0.5, 0.4738], ["Ga", 0.1667, 0.8333, 0.4738], ["Ga", 0.0, 0.0, 0.4738], ["Ga", 0.1667, 0.3333, 0.4738], ["Ga", 0.3333, 0.6667, 0.4738], ["Ga", 0.3333, 0.1667, 0.4738], ["Ga", 0.5, 0.5, 0.4738], ["Ga", 0.6667, 0.8333, 0.4738], ["Ga", 0.5, 0.0, 0.4738], ["Ga", 0.6667, 0.3333, 0.4738], ["Ga", 0.8333, 0.6667, 0.4738], ["Ga", 0.8333, 0.1667, 0.4738], ["N", 0.1667, 0.6667, 0.4605], ["N", 0.3333, 1.0, 0.4605], ["N", 0.1667, 0.1667, 0.4605], ["N", 0.3333, 0.5, 0.4605], ["N", 0.5, 0.8333, 0.4605], ["N", 0.5, 0.3333, 0.4605], ["N", 0.6667, 0.6667, 0.4605], ["N", 0.8333, 1.0, 0.4605], ["N", 0.6667, 0.1667, 0.4605], ["N", 0.8333, 0.5, 0.4605], ["N", 0.0, 0.8333, 0.4605], ["N", 1.0, 0.3333, 0.4605], ["Ga", 0.1667, 0.6667, 0.42], ["Ga", 0.3333, 1.0, 0.42], ["Ga", 0.1667, 0.1667, 0.42], ["Ga", 0.3333, 0.5, 0.42], ["Ga", 0.5, 0.8333, 0.42], ["Ga", 0.5, 0.3333, 0.42], ["Ga", 0.6667, 0.6667, 0.42], ["Ga", 0.8333, 1.0, 0.42], ["Ga", 0.6667, 0.1667, 0.42], ["Ga", 0.8333, 0.5, 0.42], ["Ga", 0.0, 0.8333, 0.42], ["Ga", 1.0, 0.3333, 0.42], ["N", 0.0, 0.5, 0.4067], ["N", 0.1667, 0.8333, 0.4067], ["N", 0.0, 0.0, 0.4067], ["N", 0.1667, 0.3333, 0.4067], ["N", 0.3333, 0.6667, 0.4067], ["N", 0.3333, 0.1667, 0.4067], ["N", 0.5, 0.5, 0.4067], ["N", 0.6667, 0.8333, 0.4067], ["N", 0.5, 0.0, 0.4067], ["N", 0.6667, 0.3333, 0.4067], ["N", 0.8333, 0.6667, 0.4067], ["N", 0.8333, 0.1667, 0.4067], ["Ga", 0.0, 0.5, 0.3662], ["Ga", 0.1667, 0.8333, 0.3662], ["Ga", 0.0, 0.0, 0.3662], ["Ga", 0.1667, 0.3333, 0.3662], ["Ga", 0.3333, 0.6667, 0.3662], ["Ga", 0.3333, 0.1667, 0.3662], ["Ga", 0.5, 0.5, 0.3662], ["Ga", 0.6667, 0.8333, 0.3662], ["Ga", 0.5, 0.0, 0.3662], ["Ga", 0.6667, 0.3333, 0.3662], ["Ga", 0.8333, 0.6667, 0.3662], ["Ga", 0.8333, 0.1667, 0.3662], ["N", 0.1667, 0.6667, 0.3529], ["N", 0.3333, 1.0, 0.3529], ["N", 0.1667, 0.1667, 0.3529], ["N", 0.3333, 0.5, 0.3529], ["N", 0.5, 0.8333, 0.3529], ["N", 0.5, 0.3333, 0.3529], ["N", 0.6667, 0.6667, 0.3529], ["N", 0.8333, 1.0, 0.3529], ["N", 0.6667, 0.1667, 0.3529], ["N", 0.8333, 0.5, 0.3529], ["N", 0.0, 0.8333, 0.3529], ["N", 1.0, 0.3333, 0.3529], ["H", 0.3333, 1.0, 0.3318], ["H", 0.1667, 0.1667, 0.3318], ["H", 0.3333, 0.5, 0.3318], ["H", 0.5, 0.8333, 0.3318], ["H", 0.6667, 0.6667, 0.3318], ["H", 0.6667, 0.1667, 0.3318], ["H", 0.8333, 0.5, 0.3318], ["H", 0.0, 0.8333, 0.3318], ["H", 1.0, 0.3333, 0.3318], ["Ga", 0.9903, 0.497, 0.9998], ["Ga", 0.1624, 0.8312, 0.0018], ["Ga", 0.9964, 0.0012, 0.0016], ["Ga", 0.1678, 0.3435, 0.9994], ["Ga", 0.3278, 0.6684, 0.9963], ["Ga", 0.3383, 0.1685, 0.9999], ["Ga", 0.5069, 0.4999, 0.0008], ["Ga", 0.6599, 0.8254, 0.9983], ["Ga", 0.5029, 0.9992, 0.997], ["Ga", 0.6652, 0.3316, 0.0011], ["Ga", 0.834, 0.6702, 0.0023], ["Ga", 0.8384, 0.1667, 0.9985], ["N", 0.1619, 0.6642, 0.0126], ["N", 0.3339, 0.9982, 0.012], ["N", 0.1687, 0.1707, 0.0114], ["N", 0.3388, 0.5064, 0.0122], ["N", 0.4947, 0.8314, 0.012], ["N", 0.4988, 0.331, 0.0146], ["N", 0.668, 0.668, 0.0143], ["N", 0.8277, 0.9946, 0.0134], ["N", 0.6683, 0.1648, 0.0121], ["N", 0.827, 0.5004, 0.0143], ["N", 0.0006, 0.8363, 0.0151], ["N", 0.9986, 0.3347, 0.0136], ["Ga", 0.1668, 0.6657, 0.0533], ["Ga", 0.3345, 1.0, 0.0532], ["Ga", 0.1675, 0.1679, 0.0531], ["Ga", 0.3344, 0.5018, 0.0529], ["Ga", 0.4989, 0.8327, 0.0526], ["Ga", 0.5, 0.3334, 0.0543], ["Ga", 0.6668, 0.6675, 0.0542], ["Ga", 0.8316, 0.9988, 0.0535], ["Ga", 0.667, 0.1656, 0.053], ["Ga", 0.8327, 0.4999, 0.0543], ["Ga", 0.0002, 0.8337, 0.0548], ["Ga", 0.9995, 0.3331, 0.0536], ["N", 0.0, 0.5, 0.0671], ["N", 0.1667, 0.8333, 0.0671], ["N", 0.0, 0.0, 0.0671], ["N", 0.1667, 0.3333, 0.0671], ["N", 0.3333, 0.6667, 0.0671], ["N", 0.3333, 0.1667, 0.0671], ["N", 0.5, 0.5, 0.0671], ["N", 0.6667, 0.8333, 0.0671], ["N", 0.5, 0.0, 0.0671], ["N", 0.6667, 0.3333, 0.0671], ["N", 0.8333, 0.6667, 0.0671], ["N", 0.8333, 0.1667, 0.0671], ["Ga", 0.0, 0.5, 0.1076], ["Ga", 0.1667, 0.8333, 0.1076], ["Ga", 0.0, 0.0, 0.1076], ["Ga", 0.1667, 0.3333, 0.1076], ["Ga", 0.3333, 0.6667, 0.1076], ["Ga", 0.3333, 0.1667, 0.1076], ["Ga", 0.5, 0.5, 0.1076], ["Ga", 0.6667, 0.8333, 0.1076], ["Ga", 0.5, 0.0, 0.1076], ["Ga", 0.6667, 0.3333, 0.1076], ["Ga", 0.8333, 0.6667, 0.1076], ["Ga", 0.8333, 0.1667, 0.1076], ["N", 0.1667, 0.6667, 0.1209], ["N", 0.3333, 1.0, 0.1209], ["N", 0.1667, 0.1667, 0.1209], ["N", 0.3333, 0.5, 0.1209], ["N", 0.5, 0.8333, 0.1209], ["N", 0.5, 0.3333, 0.1209], ["N", 0.6667, 0.6667, 0.1209], ["N", 0.8333, 1.0, 0.1209], ["N", 0.6667, 0.1667, 0.1209], ["N", 0.8333, 0.5, 0.1209], ["N", 0.0, 0.8333, 0.1209], ["N", 1.0, 0.3333, 0.1209], ["Ga", 0.1667, 0.6667, 0.1615], ["Ga", 0.3333, 1.0, 0.1615], ["Ga", 0.1667, 0.1667, 0.1615], ["Ga", 0.3333, 0.5, 0.1615], ["Ga", 0.5, 0.8333, 0.1615], ["Ga", 0.5, 0.3333, 0.1615], ["Ga", 0.6667, 0.6667, 0.1615], ["Ga", 0.8333, 1.0, 0.1615], ["Ga", 0.6667, 0.1667, 0.1615], ["Ga", 0.8333, 0.5, 0.1615], ["Ga", 0.0, 0.8333, 0.1615], ["Ga", 1.0, 0.3333, 0.1615], ["N", 0.0, 0.5, 0.1747], ["N", 0.1667, 0.8333, 0.1747], ["N", 0.0, 0.0, 0.1747], ["N", 0.1667, 0.3333, 0.1747], ["N", 0.3333, 0.6667, 0.1747], ["N", 0.3333, 0.1667, 0.1747], ["N", 0.5, 0.5, 0.1747], ["N", 0.6667, 0.8333, 0.1747], ["N", 0.5, 0.0, 0.1747], ["N", 0.6667, 0.3333, 0.1747], ["N", 0.8333, 0.6667, 0.1747], ["N", 0.8333, 0.1667, 0.1747], ["Ga", 0.0, 0.5, 0.2153], ["Ga", 0.1667, 0.8333, 0.2153], ["Ga", 0.0, 0.0, 0.2153], ["Ga", 0.1667, 0.3333, 0.2153], ["Ga", 0.3333, 0.6667, 0.2153], ["Ga", 0.3333, 0.1667, 0.2153], ["Ga", 0.5, 0.5, 0.2153], ["Ga", 0.6667, 0.8333, 0.2153], ["Ga", 0.5, 0.0, 0.2153], ["Ga", 0.6667, 0.3333, 0.2153], ["Ga", 0.8333, 0.6667, 0.2153], ["Ga", 0.8333, 0.1667, 0.2153], ["N", 0.1667, 0.6667, 0.2286], ["N", 0.3333, 1.0, 0.2286], ["N", 0.1667, 0.1667, 0.2286], ["N", 0.3333, 0.5, 0.2286], ["N", 0.5, 0.8333, 0.2286], ["N", 0.5, 0.3333, 0.2286], ["N", 0.6667, 0.6667, 0.2286], ["N", 0.8333, 1.0, 0.2286], ["N", 0.6667, 0.1667, 0.2286], ["N", 0.8333, 0.5, 0.2286], ["N", 0.0, 0.8333, 0.2286], ["N", 1.0, 0.3333, 0.2286], ["H", 0.3333, 1.0, 0.2497], ["H", 0.1667, 0.1667, 0.2497], ["H", 0.3333, 0.5, 0.2497], ["H", 0.5, 0.8333, 0.2497], ["H", 0.6667, 0.6667, 0.2497], ["H", 0.6667, 0.1667, 0.2497], ["H", 0.8333, 0.5, 0.2497], ["H", 0.0, 0.8333, 0.2497], ["H", 1.0, 0.3333, 0.2497], ["O", 0.8068, 0.6342, 0.6186], ["Y", 0.2141, 0.0049, 0.8301], ["O", 0.3106, 0.2063, 0.6182], ["B", 0.5926, 0.1768, 0.706], ["O", 0.1531, 0.0688, 0.8691], ["O", 0.4952, 0.3088, 0.8044], ["O", 0.6948, 0.8738, 0.6193], ["O", 0.3626, 0.6395, 0.6177], ["Y", 0.3823, 0.8005, 0.8756], ["O", 0.776, 0.7948, 0.6664], ["O", 0.4668, 0.4848, 0.8655], ["O", 0.0327, 0.3272, 0.6989], ["B", 0.8893, 0.1967, 0.9], ["O", 0.9798, 0.9818, 0.6916], ["Y", 0.2746, 0.1248, 0.7035], ["Y", 0.6987, 0.1975, 0.6411], ["O", 0.3519, 0.9214, 0.7054], ["Y", 0.3563, 0.9194, 0.6526], ["O", 0.752, 0.4208, 0.712], ["O", 0.3858, 0.1721, 0.9616], ["O", 0.9544, 0.143, 0.827], ["O", 0.0434, 0.641, 0.7931], ["O", 0.2712, 0.2911, 0.7278], ["O", 0.5249, 0.294, 0.9219], ["O", 0.5856, 0.5735, 0.9085], ["Y", 0.0821, 0.309, 0.7412], ["O", 0.2968, 0.5009, 0.658], ["B", 0.9976, 0.8433, 0.9616], ["O", 0.6431, 0.3268, 0.9628], ["O", 0.963, 0.6027, 0.6606], ["O", 0.1847, 0.368, 0.8289], ["B", 0.8313, 0.93, 0.6768], ["O", 0.541, 0.5001, 0.9636], ["O", 0.0026, 0.9705, 0.9626], ["O", 0.9429, 0.613, 0.9117], ["O", 0.3779, 0.0629, 0.7988], ["O", 0.6133, 0.1245, 0.6817], ["Y", 0.4081, 0.5388, 0.8268], ["B", 0.4607, 0.0826, 0.8681], ["O", 0.0008, 0.8138, 0.8188], ["B", 0.658, 0.0585, 0.8788], ["O", 0.1904, 0.7439, 0.9072], ["O", 0.6289, 0.7965, 0.9611], ["B", 0.9602, 0.5056, 0.6425], ["O", 0.4477, 0.7408, 0.8358], ["Y", 0.4769, 0.934, 0.8122], ["O", 0.4903, 0.8256, 0.67], ["Y", 0.6897, 0.9794, 0.9387], ["O", 0.009, 0.5393, 0.6167], ["B", 0.6816, 0.5089, 0.6209], ["Y", 0.9645, 0.486, 0.6997], ["O", 0.5675, 0.0558, 0.857], ["Y", 0.7583, 0.3093, 0.7588], ["O", 0.2125, 0.1902, 0.6629], ["B", 0.9074, 0.9788, 0.7149], ["O", 0.4042, 0.0178, 0.8928], ["O", 0.5295, 0.7509, 0.7415], ["Y", 0.0833, 0.5234, 0.9335], ["B", 0.0831, 0.0159, 0.7556], ["O", 0.5741, 0.4921, 0.7059], ["O", 0.6272, 0.1348, 0.7298], ["Y", 0.8644, 0.0287, 0.7866], ["O", 0.6042, 0.9415, 0.8942], ["B", 0.5009, 0.1871, 0.7993], ["Y", 0.5516, 0.6949, 0.65], ["B", 0.4953, 0.5702, 0.8887], ["O", 0.6339, 0.8856, 0.7836], ["B", 0.5149, 0.2645, 0.9496], ["O", 0.9145, 0.3726, 0.6538], ["O", 0.1899, 0.0588, 0.9164], ["Y", 0.7237, 0.5308, 0.9358], ["B", 0.0206, 0.7245, 0.8068], ["O", 0.9536, 0.0116, 0.7415], ["B", 0.0574, 0.7318, 0.9033], ["O", 0.5051, 0.9947, 0.9581], ["O", 0.4188, 0.6355, 0.8946], ["O", 0.6175, 0.417, 0.7626], ["O", 0.9504, 0.9825, 0.6197], ["O", 0.8707, 0.7188, 0.9633], ["B", 0.6199, 0.402, 0.7085], ["O", 0.1239, 0.841, 0.9623], ["O", 0.2951, 0.657, 0.958], ["Y", 0.5549, 0.9165, 0.7103], ["O", 0.0788, 0.0477, 0.7823], ["B", 0.8297, 0.0, 0.6277], ["O", 0.9813, 0.4559, 0.7444], ["O", 0.9917, 0.3233, 0.9091], ["O", 0.8855, 0.2022, 0.7674], ["O", 0.1722, 0.3937, 0.6174], ["O", 0.1714, 0.8558, 0.6223], ["Y", 0.3184, 0.9638, 0.9358], ["B", 0.2759, 0.5116, 0.6312], ["Y", 0.0704, 0.2722, 0.659], ["O", 0.6783, 0.3799, 0.619], ["O", 0.8631, 0.1422, 0.9621], ["O", 0.2942, 0.8715, 0.8405], ["O", 0.5203, 0.2524, 0.7065], ["B", 0.5453, 0.4149, 0.7853], ["O", 0.2551, 0.5058, 0.755], ["B", 0.3034, 0.1743, 0.6455], ["O", 0.1437, 0.7005, 0.7147], ["Y", 0.4456, 0.4971, 0.741], ["Y", 0.9813, 0.8065, 0.6495], ["O", 0.5599, 0.5163, 0.6197], ["Y", 0.3642, 0.263, 0.8907], ["Y", 0.3997, 0.5422, 0.9404], ["O", 0.0513, 0.8434, 0.8912], ["O", 0.7799, 0.181, 0.8824], ["O", 0.1741, 0.3738, 0.962], ["O", 0.2723, 0.3522, 0.9147], ["B", 0.0682, 0.2562, 0.829], ["O", 0.8396, 0.1344, 0.6168], ["O", 0.3963, 0.8025, 0.7735], ["Y", 0.1773, 0.6453, 0.7576], ["O", 0.4258, 0.1657, 0.8545], ["O", 0.8409, 0.0342, 0.6577], ["B", 0.2112, 0.8279, 0.7019], ["O", 0.8854, 0.0773, 0.909], ["Y", 0.0762, 0.1888, 0.9356], ["B", 0.1279, 0.9883, 0.8921], ["O", 0.9437, 0.4915, 0.9638], ["O", 0.4989, 0.5111, 0.7878], ["O", 0.162, 0.9881, 0.7395], ["O", 0.1539, 0.8669, 0.6806], ["O", 0.3797, 0.1238, 0.6583], ["O", 0.5175, 0.0279, 0.6199], ["O", 0.7756, 0.9449, 0.7054], ["B", 0.5208, 0.8075, 0.7664], ["O", 0.621, 0.1834, 0.7947]]}, "structure_after_r2scan": {"lattice_angstrom": [[9.567, 5.524, 0.0], [-9.567, 5.524, 0.0], [0.0, 0.0, 48.254]], "sites_fractional": [["Ga", 0.0022, 0.5029, 0.5805], ["Ga", 0.1697, 0.835, 0.5847], ["Ga", 0.9968, 0.9997, 0.5824], ["Ga", 0.1688, 0.3374, 0.5811], ["Ga", 0.3365, 0.6647, 0.5805], ["Ga", 0.3312, 0.1678, 0.5828], ["Ga", 0.5038, 0.5004, 0.5809], ["Ga", 0.6706, 0.8391, 0.5813], ["Ga", 0.5005, 0.0019, 0.5825], ["Ga", 0.6685, 0.3375, 0.5793], ["Ga", 0.8351, 0.6684, 0.5799], ["Ga", 0.838, 0.1641, 0.5799], ["N", 0.1719, 0.6705, 0.5687], ["N", 0.3338, 0.0024, 0.5693], ["N", 0.1632, 0.1671, 0.5689], ["N", 0.3381, 0.4987, 0.5675], ["N", 0.5014, 0.8355, 0.5687], ["N", 0.4993, 0.3325, 0.568], ["N", 0.6679, 0.6702, 0.568], ["N", 0.8346, 0.9994, 0.5663], ["N", 0.6704, 0.1699, 0.5691], ["N", 0.8352, 0.5022, 0.5669], ["N", 0.0032, 0.835, 0.5694], ["N", 0.0009, 0.335, 0.568], ["Ga", 0.1678, 0.6683, 0.5281], ["Ga", 0.3329, 0.0002, 0.5286], ["Ga", 0.1658, 0.1665, 0.5282], ["Ga", 0.334, 0.4996, 0.5273], ["Ga", 0.5004, 0.8339, 0.528], ["Ga", 0.499, 0.3328, 0.5275], ["Ga", 0.6667, 0.6675, 0.5276], ["Ga", 0.8338, 0.9995, 0.5269], ["Ga", 0.6669, 0.1667, 0.5278], ["Ga", 0.8339, 0.5004, 0.5269], ["Ga", 0.0013, 0.8341, 0.5283], ["Ga", 0.0003, 0.3336, 0.5275], ["N", 0.0, 0.5, 0.5144], ["N", 0.1667, 0.8333, 0.5144], ["N", 0.0, 0.0, 0.5144], ["N", 0.1667, 0.3333, 0.5144], ["N", 0.3333, 0.6667, 0.5144], ["N", 0.3333, 0.1667, 0.5144], ["N", 0.5, 0.5, 0.5144], ["N", 0.6667, 0.8333, 0.5144], ["N", 0.5, 0.0, 0.5144], ["N", 0.6667, 0.3333, 0.5144], ["N", 0.8333, 0.6667, 0.5144], ["N", 0.8333, 0.1667, 0.5144], ["Ga", 0.0, 0.5, 0.4738], ["Ga", 0.1667, 0.8333, 0.4738], ["Ga", 0.0, 0.0, 0.4738], ["Ga", 0.1667, 0.3333, 0.4738], ["Ga", 0.3333, 0.6667, 0.4738], ["Ga", 0.3333, 0.1667, 0.4738], ["Ga", 0.5, 0.5, 0.4738], ["Ga", 0.6667, 0.8333, 0.4738], ["Ga", 0.5, 0.0, 0.4738], ["Ga", 0.6667, 0.3333, 0.4738], ["Ga", 0.8333, 0.6667, 0.4738], ["Ga", 0.8333, 0.1667, 0.4738], ["N", 0.1667, 0.6667, 0.4605], ["N", 0.3333, 1.0, 0.4605], ["N", 0.1667, 0.1667, 0.4605], ["N", 0.3333, 0.5, 0.4605], ["N", 0.5, 0.8333, 0.4605], ["N", 0.5, 0.3333, 0.4605], ["N", 0.6667, 0.6667, 0.4605], ["N", 0.8333, 1.0, 0.4605], ["N", 0.6667, 0.1667, 0.4605], ["N", 0.8333, 0.5, 0.4605], ["N", 0.0, 0.8333, 0.4605], ["N", 1.0, 0.3333, 0.4605], ["Ga", 0.1667, 0.6667, 0.42], ["Ga", 0.3333, 1.0, 0.42], ["Ga", 0.1667, 0.1667, 0.42], ["Ga", 0.3333, 0.5, 0.42], ["Ga", 0.5, 0.8333, 0.42], ["Ga", 0.5, 0.3333, 0.42], ["Ga", 0.6667, 0.6667, 0.42], ["Ga", 0.8333, 1.0, 0.42], ["Ga", 0.6667, 0.1667, 0.42], ["Ga", 0.8333, 0.5, 0.42], ["Ga", 0.0, 0.8333, 0.42], ["Ga", 1.0, 0.3333, 0.42], ["N", 0.0, 0.5, 0.4067], ["N", 0.1667, 0.8333, 0.4067], ["N", 0.0, 0.0, 0.4067], ["N", 0.1667, 0.3333, 0.4067], ["N", 0.3333, 0.6667, 0.4067], ["N", 0.3333, 0.1667, 0.4067], ["N", 0.5, 0.5, 0.4067], ["N", 0.6667, 0.8333, 0.4067], ["N", 0.5, 0.0, 0.4067], ["N", 0.6667, 0.3333, 0.4067], ["N", 0.8333, 0.6667, 0.4067], ["N", 0.8333, 0.1667, 0.4067], ["Ga", 0.0, 0.5, 0.3662], ["Ga", 0.1667, 0.8333, 0.3662], ["Ga", 0.0, 0.0, 0.3662], ["Ga", 0.1667, 0.3333, 0.3662], ["Ga", 0.3333, 0.6667, 0.3662], ["Ga", 0.3333, 0.1667, 0.3662], ["Ga", 0.5, 0.5, 0.3662], ["Ga", 0.6667, 0.8333, 0.3662], ["Ga", 0.5, 0.0, 0.3662], ["Ga", 0.6667, 0.3333, 0.3662], ["Ga", 0.8333, 0.6667, 0.3662], ["Ga", 0.8333, 0.1667, 0.3662], ["N", 0.1667, 0.6667, 0.3529], ["N", 0.3333, 1.0, 0.3529], ["N", 0.1667, 0.1667, 0.3529], ["N", 0.3333, 0.5, 0.3529], ["N", 0.5, 0.8333, 0.3529], ["N", 0.5, 0.3333, 0.3529], ["N", 0.6667, 0.6667, 0.3529], ["N", 0.8333, 1.0, 0.3529], ["N", 0.6667, 0.1667, 0.3529], ["N", 0.8333, 0.5, 0.3529], ["N", 0.0, 0.8333, 0.3529], ["N", 1.0, 0.3333, 0.3529], ["H", 0.3333, 1.0, 0.3318], ["H", 0.1667, 0.1667, 0.3318], ["H", 0.3333, 0.5, 0.3318], ["H", 0.5, 0.8333, 0.3318], ["H", 0.6667, 0.6667, 0.3318], ["H", 0.6667, 0.1667, 0.3318], ["H", 0.8333, 0.5, 0.3318], ["H", 0.0, 0.8333, 0.3318], ["H", 1.0, 0.3333, 0.3318], ["Ga", 0.9905, 0.4954, 0.0], ["Ga", 0.1623, 0.8299, 0.002], ["Ga", 0.9958, 0.9991, 0.0018], ["Ga", 0.1673, 0.3403, 0.9995], ["Ga", 0.3273, 0.6656, 0.9963], ["Ga", 0.3376, 0.1667, 0.0003], ["Ga", 0.5063, 0.499, 0.0009], ["Ga", 0.6604, 0.8252, 0.9988], ["Ga", 0.5017, 0.997, 0.9974], ["Ga", 0.6647, 0.3302, 0.001], ["Ga", 0.8333, 0.6686, 0.0023], ["Ga", 0.8382, 0.1653, 0.9984], ["N", 0.1619, 0.6631, 0.0126], ["N", 0.3335, 0.9968, 0.0123], ["N", 0.1681, 0.1682, 0.0116], ["N", 0.338, 0.5042, 0.0122], ["N", 0.494, 0.8294, 0.0122], ["N", 0.4987, 0.33, 0.0146], ["N", 0.6679, 0.6667, 0.0143], ["N", 0.8284, 0.9941, 0.0136], ["N", 0.668, 0.1637, 0.012], ["N", 0.8267, 0.4992, 0.0142], ["N", 1.0, 0.8344, 0.0151], ["N", 0.9988, 0.333, 0.0136], ["Ga", 0.1668, 0.6656, 0.0533], ["Ga", 0.3344, 0.9997, 0.0534], ["Ga", 0.1673, 0.1676, 0.0532], ["Ga", 0.3343, 0.5016, 0.0529], ["Ga", 0.4986, 0.8325, 0.0527], ["Ga", 0.5001, 0.3334, 0.0543], ["Ga", 0.6668, 0.6674, 0.0542], ["Ga", 0.8317, 0.999, 0.0536], ["Ga", 0.667, 0.1655, 0.0529], ["Ga", 0.8325, 0.4998, 0.0542], ["Ga", 0.9999, 0.8335, 0.0549], ["Ga", 0.9994, 0.3328, 0.0536], ["N", 0.0, 0.5, 0.0671], ["N", 0.1667, 0.8333, 0.0671], ["N", 0.0, 0.0, 0.0671], ["N", 0.1667, 0.3333, 0.0671], ["N", 0.3333, 0.6667, 0.0671], ["N", 0.3333, 0.1667, 0.0671], ["N", 0.5, 0.5, 0.0671], ["N", 0.6667, 0.8333, 0.0671], ["N", 0.5, 0.0, 0.0671], ["N", 0.6667, 0.3333, 0.0671], ["N", 0.8333, 0.6667, 0.0671], ["N", 0.8333, 0.1667, 0.0671], ["Ga", 0.0, 0.5, 0.1076], ["Ga", 0.1667, 0.8333, 0.1076], ["Ga", 0.0, 0.0, 0.1076], ["Ga", 0.1667, 0.3333, 0.1076], ["Ga", 0.3333, 0.6667, 0.1076], ["Ga", 0.3333, 0.1667, 0.1076], ["Ga", 0.5, 0.5, 0.1076], ["Ga", 0.6667, 0.8333, 0.1076], ["Ga", 0.5, 0.0, 0.1076], ["Ga", 0.6667, 0.3333, 0.1076], ["Ga", 0.8333, 0.6667, 0.1076], ["Ga", 0.8333, 0.1667, 0.1076], ["N", 0.1667, 0.6667, 0.1209], ["N", 0.3333, 1.0, 0.1209], ["N", 0.1667, 0.1667, 0.1209], ["N", 0.3333, 0.5, 0.1209], ["N", 0.5, 0.8333, 0.1209], ["N", 0.5, 0.3333, 0.1209], ["N", 0.6667, 0.6667, 0.1209], ["N", 0.8333, 1.0, 0.1209], ["N", 0.6667, 0.1667, 0.1209], ["N", 0.8333, 0.5, 0.1209], ["N", 0.0, 0.8333, 0.1209], ["N", 1.0, 0.3333, 0.1209], ["Ga", 0.1667, 0.6667, 0.1615], ["Ga", 0.3333, 1.0, 0.1615], ["Ga", 0.1667, 0.1667, 0.1615], ["Ga", 0.3333, 0.5, 0.1615], ["Ga", 0.5, 0.8333, 0.1615], ["Ga", 0.5, 0.3333, 0.1615], ["Ga", 0.6667, 0.6667, 0.1615], ["Ga", 0.8333, 1.0, 0.1615], ["Ga", 0.6667, 0.1667, 0.1615], ["Ga", 0.8333, 0.5, 0.1615], ["Ga", 0.0, 0.8333, 0.1615], ["Ga", 1.0, 0.3333, 0.1615], ["N", 0.0, 0.5, 0.1747], ["N", 0.1667, 0.8333, 0.1747], ["N", 0.0, 0.0, 0.1747], ["N", 0.1667, 0.3333, 0.1747], ["N", 0.3333, 0.6667, 0.1747], ["N", 0.3333, 0.1667, 0.1747], ["N", 0.5, 0.5, 0.1747], ["N", 0.6667, 0.8333, 0.1747], ["N", 0.5, 0.0, 0.1747], ["N", 0.6667, 0.3333, 0.1747], ["N", 0.8333, 0.6667, 0.1747], ["N", 0.8333, 0.1667, 0.1747], ["Ga", 0.0, 0.5, 0.2153], ["Ga", 0.1667, 0.8333, 0.2153], ["Ga", 0.0, 0.0, 0.2153], ["Ga", 0.1667, 0.3333, 0.2153], ["Ga", 0.3333, 0.6667, 0.2153], ["Ga", 0.3333, 0.1667, 0.2153], ["Ga", 0.5, 0.5, 0.2153], ["Ga", 0.6667, 0.8333, 0.2153], ["Ga", 0.5, 0.0, 0.2153], ["Ga", 0.6667, 0.3333, 0.2153], ["Ga", 0.8333, 0.6667, 0.2153], ["Ga", 0.8333, 0.1667, 0.2153], ["N", 0.1667, 0.6667, 0.2286], ["N", 0.3333, 1.0, 0.2286], ["N", 0.1667, 0.1667, 0.2286], ["N", 0.3333, 0.5, 0.2286], ["N", 0.5, 0.8333, 0.2286], ["N", 0.5, 0.3333, 0.2286], ["N", 0.6667, 0.6667, 0.2286], ["N", 0.8333, 1.0, 0.2286], ["N", 0.6667, 0.1667, 0.2286], ["N", 0.8333, 0.5, 0.2286], ["N", 0.0, 0.8333, 0.2286], ["N", 1.0, 0.3333, 0.2286], ["H", 0.3333, 1.0, 0.2497], ["H", 0.1667, 0.1667, 0.2497], ["H", 0.3333, 0.5, 0.2497], ["H", 0.5, 0.8333, 0.2497], ["H", 0.6667, 0.6667, 0.2497], ["H", 0.6667, 0.1667, 0.2497], ["H", 0.8333, 0.5, 0.2497], ["H", 0.0, 0.8333, 0.2497], ["H", 1.0, 0.3333, 0.2497], ["O", 0.8057, 0.6309, 0.6186], ["Y", 0.1998, 0.9816, 0.8295], ["O", 0.3102, 0.2014, 0.6186], ["B", 0.5833, 0.1618, 0.7064], ["O", 0.1465, 0.0548, 0.8683], ["O", 0.4756, 0.2842, 0.8024], ["O", 0.6937, 0.8698, 0.6195], ["O", 0.3595, 0.636, 0.6179], ["Y", 0.3751, 0.7858, 0.8759], ["O", 0.7721, 0.7842, 0.6667], ["O", 0.4558, 0.4707, 0.865], ["O", 0.0275, 0.3159, 0.6973], ["B", 0.8829, 0.1874, 0.9], ["O", 0.9759, 0.9668, 0.6925], ["Y", 0.2617, 0.1074, 0.7037], ["Y", 0.69, 0.1918, 0.6415], ["O", 0.345, 0.9044, 0.7059], ["Y", 0.3533, 0.9115, 0.6532], ["O", 0.7403, 0.4002, 0.711], ["O", 0.3817, 0.167, 0.962], ["O", 0.9498, 0.1287, 0.8257], ["O", 0.0414, 0.6065, 0.7958], ["O", 0.2591, 0.2719, 0.7283], ["O", 0.5169, 0.2822, 0.9218], ["O", 0.5783, 0.561, 0.9077], ["Y", 0.0719, 0.2929, 0.7399], ["O", 0.31, 0.4981, 0.6578], ["B", 0.997, 0.8394, 0.9615], ["O", 0.6388, 0.3244, 0.9627], ["O", 0.9545, 0.593, 0.6608], ["O", 0.1787, 0.3544, 0.8285], ["B", 0.8275, 0.9184, 0.6773], ["O", 0.5387, 0.4984, 0.9636], ["O", 0.0018, 0.9666, 0.9629], ["O", 0.9364, 0.6026, 0.9121], ["O", 0.3636, 0.0385, 0.7983], ["O", 0.6037, 0.1126, 0.6817], ["Y", 0.4027, 0.5261, 0.826], ["B", 0.4529, 0.068, 0.8672], ["O", 0.9953, 0.773, 0.8231], ["B", 0.6494, 0.0452, 0.8791], ["O", 0.1838, 0.7337, 0.9072], ["O", 0.6325, 0.7987, 0.9617], ["B", 0.9547, 0.4984, 0.6424], ["O", 0.4415, 0.7256, 0.8363], ["Y", 0.467, 0.9155, 0.8122], ["O", 0.4882, 0.8184, 0.6699], ["Y", 0.6859, 0.976, 0.9389], ["O", 0.0102, 0.5355, 0.6171], ["B", 0.6803, 0.5057, 0.6207], ["Y", 0.9549, 0.4717, 0.6993], ["O", 0.5607, 0.0405, 0.8568], ["Y", 0.7513, 0.291, 0.7593], ["O", 0.2013, 0.1758, 0.6627], ["B", 0.9015, 0.9605, 0.7157], ["O", 0.399, 0.0084, 0.8924], ["O", 0.5171, 0.7341, 0.741], ["Y", 0.0782, 0.5147, 0.9332], ["B", 0.0708, 0.9855, 0.7566], ["O", 0.5642, 0.4747, 0.707], ["O", 0.6198, 0.118, 0.7298], ["Y", 0.8539, 0.0073, 0.7864], ["O", 0.5961, 0.9289, 0.8947], ["B", 0.4856, 0.1642, 0.7982], ["Y", 0.5485, 0.6881, 0.6497], ["B", 0.4856, 0.5563, 0.8883], ["O", 0.624, 0.8687, 0.783], ["B", 0.51, 0.2584, 0.9495], ["O", 0.9065, 0.3644, 0.6533], ["O", 0.1833, 0.048, 0.9158], ["Y", 0.719, 0.5246, 0.9353], ["B", 0.0169, 0.6869, 0.8103], ["O", 0.9448, 0.9873, 0.7426], ["B", 0.0507, 0.721, 0.9033], ["O", 0.5005, 0.9893, 0.9585], ["O", 0.408, 0.6198, 0.8948], ["O", 0.6228, 0.4036, 0.7638], ["O", 0.9499, 0.9809, 0.62], ["O", 0.8708, 0.7141, 0.9631], ["B", 0.6081, 0.3829, 0.709], ["O", 0.1241, 0.8387, 0.9626], ["O", 0.2911, 0.6457, 0.9582], ["Y", 0.5496, 0.9033, 0.7103], ["O", 0.06, 0.0027, 0.7841], ["B", 0.8271, 0.994, 0.6281], ["O", 0.9715, 0.4381, 0.7438], ["O", 0.9849, 0.3144, 0.9089], ["O", 0.8805, 0.1828, 0.767], ["O", 0.1721, 0.3877, 0.6183], ["O", 0.1698, 0.8505, 0.6226], ["Y", 0.3167, 0.9601, 0.9355], ["B", 0.2788, 0.5064, 0.6316], ["Y", 0.0575, 0.2554, 0.6575], ["O", 0.6767, 0.3766, 0.6192], ["O", 0.86, 0.1386, 0.962], ["O", 0.2873, 0.8549, 0.8411], ["O", 0.5075, 0.2337, 0.7083], ["B", 0.5385, 0.3962, 0.7846], ["O", 0.2436, 0.4879, 0.7547], ["B", 0.2968, 0.1649, 0.6457], ["O", 0.1348, 0.6837, 0.7145], ["Y", 0.4331, 0.4817, 0.7409], ["Y", 0.9797, 0.7988, 0.6497], ["O", 0.5588, 0.513, 0.6195], ["Y", 0.3587, 0.2494, 0.8894], ["Y", 0.3899, 0.5263, 0.94], ["O", 0.0428, 0.8316, 0.8916], ["O", 0.7695, 0.1696, 0.8833], ["O", 0.1744, 0.3623, 0.962], ["O", 0.2667, 0.3371, 0.9139], ["B", 0.0628, 0.2425, 0.8278], ["O", 0.8377, 0.1304, 0.618], ["O", 0.384, 0.7781, 0.7745], ["Y", 0.1666, 0.6271, 0.7576], ["O", 0.4173, 0.1493, 0.8531], ["O", 0.8391, 0.0244, 0.6585], ["B", 0.2047, 0.8116, 0.7019], ["O", 0.8815, 0.0688, 0.9088], ["Y", 0.0722, 0.1783, 0.9352], ["B", 0.1208, 0.9762, 0.8916], ["O", 0.9432, 0.483, 0.964], ["O", 0.4926, 0.4936, 0.7869], ["O", 0.1554, 0.9684, 0.7401], ["O", 0.1485, 0.8543, 0.681], ["O", 0.3725, 0.1145, 0.6589], ["O", 0.5133, 0.0217, 0.6202], ["O", 0.7714, 0.9307, 0.706], ["B", 0.5094, 0.7892, 0.7663], ["O", 0.6072, 0.1624, 0.7943]]}, "definitions": "The barrier for holes is the channel's valence edge less the insulator's, and that for electrons is the insulator's conduction edge less the channel's. By our own rule, the glass's valence edge passes over one filled level for every 20 anions, which in oxides usually puts it 0.2 to 0.7 eV under the highest, and with nitrogen can put it further. Its conduction edge passes over up to as many empty levels that are spread over fewer than ten atoms.", "run_times": ["r²SCAN and HSE06 on the channel's crystal (4 atoms): 11 s on 16 vCPUs (Intel Xeon).", "melt, quench and vibrations of the glass with PET-MAD, 6 runs (110 atoms): 955 to 2,350 s each on 4 vCPUs (AMD EPYC, Intel Xeon).", "r²SCAN relaxation of the glass in the DFT code, 6 runs (110 atoms): 108 to 601 s each on 16 vCPUs (AMD EPYC, Intel Xeon).", "levels of the glass in the DFT code, once with HSE06 and twice with dielectric-dependent PBE0, 6 runs (110 atoms): 161 to 484 s each on 16 vCPUs (AMD EPYC, Intel Xeon).", "melt and quench of the insulator on the channel with PET-MAD, 10 runs (297 atoms): 706 to 1,628 s each on 16 vCPUs (AMD EPYC, Intel Xeon).", "r²SCAN relaxation of the stack in the DFT code, 10 runs (387 atoms): 352 to 535 s each on 16 vCPUs (AMD EPYC, Intel Xeon)."]}